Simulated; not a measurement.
{"material": "amorphous Si₀.₉Mg₀.₁O₁.₁₆N₀.₅ on GaN", "family": "amorphous insulators on GaN and silicon carbide", "design": {"channel": "GaN", "host": "Si", "guest": "Mg", "share": 0.1, "nitrogen": 0.3}, "what": "one cell of amorphous Si₀.₉Mg₀.₁O₁.₁₆N₀.₅", "formula": "Mg5N24O55Si43", "method": "Quenched from the melt with the learned potential PET-MAD, which also gave the vibrations, and relaxed with its cell in r²SCAN (our DFT code). The gap with vibrations is from one snapshot, so its difference from the gap at rest is noisy. A gap is at Γ. It passes over one filled level for every 20 anions, and up to as many empty ones that are spread over fewer than ten atoms. The optical permittivity is from r²SCAN in VASP.", "check_against_measurements": {"summary": "Barriers for holes were compared with 18 photoemission values from three groups, mostly of simple oxides on GaN. A change of insulator within one group's values was 0.63 eV off, against 1.03 eV for predicting no change, but among the metal oxides alone it was hardly better than predicting no change. Barriers for electrons failed the same check (1.6 eV off, no better than no change), and oxynitrides, the interface's own dipole and the other properties are unchecked.", "properties": {"barrier for holes": {"bar": "missed, with an error in a change of 0.63 eV, where 0.5 was allowed and predicting no change gives 1.03", "least_change_taken_as_resolved": "0.65 eV"}}, "failed": {"barrier for electrons": "an error in a change of 1.63 eV, against a bar of 0.50 and 1.60 for predicting no change"}}, "known_limit": "Against 12 measured cases on GaN and SiC, ten of this method's conduction edges were within about 0.8 eV, as often high as low. MgO's was about 3 eV too low, and that of an oxide of Al and Ti 1.5 eV too high. So a change in the barrier for electrons between insulators was no better than predicting none.", "caveats": ["By our own rule, a cell is partly crystallised if its cations' strongest Bragg peak is over half a perfect crystal's. Glassy ones have 0.15 to 0.4 of it, and some lie between.", "The hybrid's gaps of these glasses can miss those of real films by about 2 eV either way. Silica's is 9.9 eV against a measured 8.9 (Afanas'ev and Stesmans, 2000), and MgO's barriers on GaN are 2.3 eV for holes and 0.1 for electrons, against a measured 1.2 and 2.8 (Supardan and colleagues, 2019)."], "quench_ps": 13.8, "partly_crystallised": false, "density_g_cm3": 2.454, "optical_permittivity_zz": 2.629, "gap_ev": {"r2scan": 4.108, "hse06": 5.019, "dielectric_dependent_pbe0": 6.984, "dielectric_dependent_pbe0_with_vibrations": 6.418}, "cations": {"Mg": {"anions_around": 3.8, "median_bond_angstrom": 2.065}, "Si": {"anions_around": 4.0, "median_bond_angstrom": 1.654}}, "largest_force_left_ev_angstrom": 0.012, "structure_from_learned_potential": {"lattice_angstrom": [[12.017, 0.0, 0.0], [0.0, 12.017, 0.0], [0.0, 0.0, 12.017]], "sites_fractional": [["O", 0.2239, 0.2145, 0.0447], ["N", 0.8857, 0.5522, 0.7689], ["Si", 0.2652, 0.841, 0.3351], ["O", 0.779, 0.3231, 0.2304], ["Si", 0.8347, 0.3492, 0.3487], ["Si", 0.0592, 0.4536, 0.329], ["O", 0.7157, 0.9237, 0.2735], ["Si", 0.243, 0.5076, 0.8597], ["Si", 0.4897, 0.8114, 0.6825], ["O", 0.3582, 0.8115, 0.6589], ["O", 0.6064, 0.5539, 0.4952], ["O", 0.0781, 0.0854, 0.7349], ["Si", 0.8137, 0.532, 0.6459], ["Mg", 0.5198, 0.612, 0.8509], ["O", 0.4748, 0.577, 0.6816], ["Si", 0.8991, 0.2567, 0.9349], ["O", 0.0658, 0.6119, 0.6599], ["O", 0.0894, 0.3305, 0.2828], ["N", 0.6964, 0.5959, 0.6962], ["Si", 0.9478, 0.1112, 0.7218], ["N", 0.2985, 0.2491, 0.5919], ["O", 0.9792, 0.7071, 0.9809], ["O", 0.026, 0.2139, 0.9675], ["Si", 0.8517, 0.9223, 0.3419], ["O", 0.2643, 0.3979, 0.9398], ["O", 0.758, 0.8368, 0.5614], ["Mg", 0.9582, 0.5285, 0.0194], ["N", 0.8943, 0.2236, 0.7904], ["N", 0.4747, 0.2216, 0.4803], ["O", 0.7373, 0.3989, 0.4277], ["O", 0.3962, 0.7586, 0.0659], ["Si", 0.2802, 0.7056, 0.0145], ["Si", 0.6201, 0.0162, 0.2193], ["O", 0.0635, 0.7854, 0.7908], ["O", 0.3019, 0.3284, 0.3753], ["N", 0.8343, 0.6141, 0.0968], ["Mg", 0.1925, 0.33, 0.6897], ["Si", 0.4387, 0.2514, 0.6237], ["O", 0.416, 0.2322, 0.9352], ["O", 0.1604, 0.9782, 0.5335], ["N", 0.873, 0.0016, 0.4685], ["O", 0.3382, 0.9631, 0.0714], ["Si", 0.7253, 0.5352, 0.4334], ["O", 0.7812, 0.7118, 0.8912], ["Si", 0.053, 0.8086, 0.9224], ["O", 0.9271, 0.4489, 0.3516], ["N", 0.6599, 0.4818, 0.1311], ["O", 0.8777, 0.9998, 0.6962], ["Si", 0.7233, 0.5971, 0.1782], ["O", 0.8231, 0.1551, 0.9906], ["Si", 0.1025, 0.158, 0.0643], ["O", 0.2982, 0.5237, 0.2921], ["Si", 0.8421, 0.727, 0.0137], ["O", 0.0857, 0.5444, 0.2338], ["Si", 0.4226, 0.8755, 0.1314], ["Si", 0.0246, 0.5196, 0.7498], ["O", 0.4753, 0.3762, 0.6532], ["O", 0.2972, 0.1059, 0.404], ["O", 0.1033, 0.5297, 0.8666], ["O", 0.3251, 0.8759, 0.4607], ["O", 0.6802, 0.1032, 0.1382], ["N", 0.0712, 0.1297, 0.4045], ["N", 0.6518, 0.3015, 0.0453], ["Si", 0.3858, 0.48, 0.6446], ["Si", 0.9191, 0.3177, 0.6832], ["N", 0.5608, 0.9133, 0.1394], ["N", 0.1877, 0.812, 0.9847], ["Si", 0.2193, 0.9508, 0.0066], ["Si", 0.8656, 0.9172, 0.5895], ["O", 0.6421, 0.709, 0.1764], ["N", 0.206, 0.7269, 0.3067], ["N", 0.9, 0.2281, 0.374], ["Si", 0.3277, 0.228, 0.4594], ["Si", 0.6825, 0.833, 0.1497], ["O", 0.3848, 0.8759, 0.2649], ["Si", 0.717, 0.4287, 0.9993], ["Si", 0.6569, 0.3509, 0.1784], ["Si", 0.692, 0.1708, 0.0207], ["N", 0.7946, 0.8465, 0.0719], ["O", 0.5184, 0.9452, 0.6579], ["O", 0.9889, 0.9201, 0.948], ["N", 0.4837, 0.1617, 0.7216], ["O", 0.8573, 0.7909, 0.3801], ["O", 0.5547, 0.7465, 0.581], ["O", 0.1268, 0.025, 0.0755], ["Si", 0.9405, 0.1283, 0.4654], ["Si", 0.8468, 0.7405, 0.5085], ["O", 0.3121, 0.618, 0.9097], ["Si", 0.1738, 0.0365, 0.4162], ["Si", 0.5403, 0.2062, 0.3609], ["O", 0.026, 0.1699, 0.1746], ["N", 0.8263, 0.5987, 0.5167], ["O", 0.5687, 0.3035, 0.2757], ["Si", 0.4318, 0.0254, 0.7219], ["O", 0.2179, 0.0135, 0.889], ["N", 0.6651, 0.5153, 0.9012], ["N", 0.2801, 0.4711, 0.7325], ["O", 0.5242, 0.7616, 0.8001], ["N", 0.0364, 0.3881, 0.6976], ["O", 0.2337, 0.2118, 0.8152], ["O", 0.2299, 0.6183, 0.1028], ["O", 0.9378, 0.1871, 0.5971], ["N", 0.5499, 0.0759, 0.3229], ["Si", 0.5862, 0.6205, 0.6116], ["Mg", 0.9202, 0.9627, 0.0862], ["Mg", 0.4271, 0.9851, 0.3933], ["N", 0.9496, 0.7985, 0.5907], ["Si", 0.208, 0.0777, 0.7734], ["N", 0.296, 0.0117, 0.6826], ["O", 0.9263, 0.9694, 0.2468], ["O", 0.4433, 0.0199, 0.8587], ["O", 0.7379, 0.5858, 0.3127], ["N", 0.8591, 0.3869, 0.9747], ["O", 0.8206, 0.3935, 0.6295], ["O", 0.1854, 0.9505, 0.3141], ["Si", 0.4945, 0.146, 0.8659], ["Si", 0.0621, 0.7475, 0.6615], ["O", 0.1424, 0.4713, 0.4347], ["O", 0.3485, 0.4973, 0.5146], ["Si", 0.2766, 0.4593, 0.4076], ["Si", 0.2079, 0.6124, 0.2369], ["Si", 0.2849, 0.2651, 0.935], ["Si", 0.7557, 0.5948, 0.8288], ["Si", 0.026, 0.2144, 0.3002], ["Si", 0.2618, 0.8897, 0.593], ["O", 0.6167, 0.1294, 0.9176], ["O", 0.1717, 0.7896, 0.6033]]}, "structure_after_r2scan": {"lattice_angstrom": [[11.936, 0.182, -0.106], [0.182, 12.07, -0.013], [-0.106, -0.013, 11.956]], "sites_fractional": [["O", 0.2245, 0.2088, 0.0491], ["N", 0.8864, 0.5529, 0.7678], ["Si", 0.2716, 0.8387, 0.3372], ["O", 0.7768, 0.3236, 0.2288], ["Si", 0.8337, 0.3552, 0.3463], ["Si", 0.0575, 0.4566, 0.3251], ["O", 0.7165, 0.9254, 0.2708], ["Si", 0.2458, 0.504, 0.8636], ["Si", 0.4894, 0.8106, 0.6895], ["O", 0.3563, 0.8118, 0.6689], ["O", 0.6016, 0.5597, 0.4915], ["O", 0.0752, 0.0837, 0.7356], ["Si", 0.8152, 0.536, 0.6424], ["Mg", 0.5119, 0.6093, 0.8557], ["O", 0.4727, 0.576, 0.681], ["Si", 0.8983, 0.2586, 0.9337], ["O", 0.0653, 0.6101, 0.6566], ["O", 0.088, 0.3332, 0.2791], ["N", 0.6955, 0.5951, 0.6931], ["Si", 0.9444, 0.1134, 0.7196], ["N", 0.3027, 0.2501, 0.5942], ["O", 0.9788, 0.7054, 0.9813], ["O", 0.0276, 0.2147, 0.9646], ["Si", 0.8542, 0.9243, 0.3381], ["O", 0.2616, 0.394, 0.9452], ["O", 0.7558, 0.8459, 0.552], ["Mg", 0.9576, 0.5256, 0.0237], ["N", 0.8919, 0.2278, 0.7878], ["N", 0.4784, 0.2208, 0.4817], ["O", 0.7356, 0.408, 0.4229], ["O", 0.3985, 0.7557, 0.0693], ["Si", 0.283, 0.7021, 0.018], ["Si", 0.6187, 0.019, 0.216], ["O", 0.0659, 0.779, 0.791], ["O", 0.2986, 0.3228, 0.3749], ["N", 0.8323, 0.614, 0.096], ["Mg", 0.1968, 0.3279, 0.6943], ["Si", 0.4437, 0.2504, 0.6254], ["O", 0.4174, 0.2307, 0.9415], ["O", 0.1592, 0.9759, 0.5321], ["N", 0.8756, 0.0052, 0.4647], ["O", 0.3329, 0.9598, 0.0761], ["Si", 0.721, 0.5433, 0.4298], ["O", 0.7775, 0.7101, 0.8902], ["Si", 0.0516, 0.804, 0.9219], ["O", 0.9243, 0.4541, 0.3439], ["N", 0.6569, 0.4844, 0.1295], ["O", 0.8733, 0.0046, 0.6931], ["Si", 0.7191, 0.6002, 0.1738], ["O", 0.8258, 0.1576, 0.99], ["Si", 0.1013, 0.1565, 0.0647], ["O", 0.2985, 0.5183, 0.2943], ["Si", 0.8408, 0.7261, 0.0125], ["O", 0.086, 0.5479, 0.2323], ["Si", 0.4233, 0.8733, 0.1336], ["Si", 0.0266, 0.5203, 0.7489], ["O", 0.4818, 0.3732, 0.6571], ["O", 0.3012, 0.1016, 0.41], ["O", 0.1066, 0.5314, 0.8664], ["O", 0.3297, 0.8733, 0.465], ["O", 0.682, 0.1044, 0.1381], ["N", 0.0741, 0.1309, 0.4028], ["N", 0.6512, 0.304, 0.0432], ["Si", 0.3882, 0.4761, 0.6472], ["Si", 0.9213, 0.3208, 0.6824], ["N", 0.559, 0.9178, 0.1354], ["N", 0.187, 0.8079, 0.9865], ["Si", 0.2146, 0.9461, 0.0081], ["Si", 0.8646, 0.9215, 0.5856], ["O", 0.6377, 0.7138, 0.1643], ["N", 0.2124, 0.7265, 0.3061], ["N", 0.9021, 0.2348, 0.3748], ["Si", 0.3294, 0.2249, 0.462], ["Si", 0.6821, 0.8358, 0.144], ["O", 0.3919, 0.8713, 0.269], ["Si", 0.715, 0.4298, 0.9984], ["Si", 0.6529, 0.3539, 0.1767], ["Si", 0.6942, 0.1728, 0.0216], ["N", 0.7958, 0.8472, 0.0702], ["O", 0.518, 0.9422, 0.6654], ["O", 0.9877, 0.9178, 0.9437], ["N", 0.4846, 0.1586, 0.725], ["O", 0.8611, 0.7932, 0.3758], ["O", 0.5504, 0.7476, 0.5843], ["O", 0.1209, 0.0228, 0.0755], ["Si", 0.9426, 0.1305, 0.4626], ["Si", 0.8457, 0.7449, 0.5045], ["O", 0.318, 0.6125, 0.9138], ["Si", 0.1775, 0.035, 0.4159], ["Si", 0.5403, 0.2079, 0.3598], ["O", 0.0244, 0.1735, 0.1734], ["N", 0.8241, 0.6044, 0.5136], ["O", 0.5667, 0.3038, 0.273], ["Si", 0.4303, 0.0255, 0.7263], ["O", 0.2148, 0.0082, 0.8903], ["N", 0.6631, 0.5162, 0.8987], ["N", 0.2853, 0.4665, 0.7373], ["O", 0.527, 0.757, 0.8056], ["N", 0.039, 0.3876, 0.6998], ["O", 0.233, 0.2079, 0.8202], ["O", 0.234, 0.6146, 0.104], ["O", 0.9389, 0.1887, 0.595], ["N", 0.5469, 0.0778, 0.3197], ["Si", 0.5816, 0.6206, 0.6114], ["Mg", 0.9216, 0.9604, 0.0832], ["Mg", 0.4338, 0.981, 0.3978], ["N", 0.9471, 0.7997, 0.5917], ["Si", 0.2058, 0.0758, 0.7765], ["N", 0.2943, 0.0127, 0.6839], ["O", 0.9278, 0.9712, 0.244], ["O", 0.442, 0.0213, 0.8642], ["O", 0.7294, 0.5962, 0.3101], ["N", 0.8579, 0.3879, 0.9759], ["O", 0.8235, 0.3979, 0.6234], ["O", 0.1916, 0.95, 0.313], ["Si", 0.4956, 0.1444, 0.8695], ["Si", 0.0632, 0.7454, 0.66], ["O", 0.1403, 0.4711, 0.4338], ["O", 0.3479, 0.4904, 0.5164], ["Si", 0.2752, 0.4539, 0.4086], ["Si", 0.21, 0.6112, 0.238], ["Si", 0.284, 0.2612, 0.9407], ["Si", 0.7531, 0.594, 0.8272], ["Si", 0.0268, 0.2184, 0.2995], ["Si", 0.2611, 0.8881, 0.5952], ["O", 0.6203, 0.1265, 0.9189], ["O", 0.1718, 0.7884, 0.6026]]}, "run_times": ["r²SCAN and HSE06 on the channel's crystal in our DFT code (4 atoms): 11 s on 16 vCPUs (Intel Xeon).", "melt, quench and vibrations of the glass with PET-MAD, 6 runs (127 atoms): 2,541 to 2,855 s each on 4 vCPUs (AMD EPYC).", "r²SCAN relaxation of the glass in our DFT code, 6 runs (127 atoms): 111 to 355 s each on 16 vCPUs (AMD EPYC, Intel Xeon).", "levels of the glass in our DFT code, once with HSE06 and twice with dielectric-dependent PBE0, 6 runs (127 atoms): 191 to 591 s each on 16 vCPUs (AMD EPYC, Intel Xeon).", "melt and quench of the insulator on the channel with PET-MAD, 10 runs (306 atoms): 880 to 1,679 s each on 16 vCPUs (AMD EPYC, Intel Xeon).", "r²SCAN relaxation of the stack in our DFT code, 10 runs (396 atoms): 346 to 1,397 s each on 16 vCPUs (AMD EPYC, Intel Xeon)."]}